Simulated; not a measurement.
{"formula": "Al2O3", "space_group": "R-3c", "property": "point defect", "of": {"defect": "interstitial Mg"}, "method": {"name": "HSE06 supercell at one k-point, with the atoms relaxed from where r²SCAN left them after a search in PBEsol, and corrected for its size, with r²SCAN's changes of energy in a larger supercell of 190 atoms", "program": "VASP 6.6.1, with our DFT code for the band gap and the permittivities, and pydefect 0.10.1 for the correction", "known_error": "This sort of defect wasn't checked systematically, but donors' levels deeper than 0.1 eV were 0.3 eV from measured ones on average, and anion vacancies' 0.5 eV; those tests had no larger supercell and no relaxation in the hybrid. This method failed a later check on impurities of many sorts, though it would have passed without the cases in Ge. It missed 11 of 52 measured levels, and we allowed at most a fifth. With each missed one put at a band edge, it was off by 17% of the gap on average, and a guess of mid-gap by 24%. That leaves out 54 more, which it hadn't settled or hadn't been run for. Of the 33 in hosts other than Ge it missed 2, and was off by 9%, against that guess's 24%."}, "notes": ["Charges from +2 to 0 were calculated, in a supercell of 80 atoms whose images lie 9.5 Å apart. There, at one mean-value k-point, away from Γ, VASP relaxed seven defect structures with PBEsol, and then, with r²SCAN, the best at each charge that the defect held. A relaxation stops, often at its first step in the second functional, once it is predicted to gain under 4 meV more in the first or 8 meV in the second, and that gain is counted. One that runs out of steps may have up to 50 meV left. The size correction (after Kumagai and Oba) uses a static permittivity of 9.3 to 11.3 by axis.", "Only its likeliest places were calculated, so a lower one may have been missed. Only the nearest neighbours are listed, so longer bonds may be left out.", "The remaining notes are on the crystal's structure and ground state.", "The gap in r²SCAN is typically 20 to 30% too narrow, by our tests."], "caution": "Some of these results are doubtful; see the notes after them.", "values": {"host_band_gap_eV": 8.09, "stable_charges": null, "transition_levels": [{"charges": "+2/+1", "above_valence_band_eV": null, "below_conduction_band_eV": null}, {"charges": "+1/0", "above_valence_band_eV": null, "below_conduction_band_eV": null}]}, "structure": {"cell": {"a": 4.759, "c": 12.995}, "sites": [["Al", "12c", 0, 0, 0.1481], ["O", "18e", 0.3064, 0, 0.25]], "relaxed_in": "r²SCAN", "starting_structure": "a measured one from the Crystallography Open Database"}, "ground_state": {"method": "r²SCAN", "program": "our DFT code", "energy_above_hull_meV_per_atom": 0, "magnetic_order": "none"}, "notes_on_the_results": {"notes": ["VASP then relaxed the perfect cell and three of the defect's structures in HSE06, on the same lattice. The perfect cell's atoms hardly moved. The valence-band top is the perfect cell's highest level, moved by r²SCAN's step from its k-point to the true top, and the gap of 8.1 eV is HSE06's by our DFT code.", "With r²SCAN, VASP also relaxed the states that are stable or nearly so in a larger supercell, of 190 atoms whose images lie 12.7 Å apart, and corrected them likewise. That changed their energies by −0.01 eV at +2 and −0.06 eV at +1. HSE06 wasn't run in that cell, and its energies at those charges are given the same changes.", "As the Fermi level rises through the gap, the defect's charge seems to go from +2 to +1, then 0. (+2/+1) isn't settled: at a charge of +1, the study in r²SCAN, with self-interaction taken out, traps its electron, and the hybrid binds it less than that study does, and by under 0.6 eV if at all, starting from a structure from that study. Whatever that state's energy, the charges +2 and 0 cross 7.77 eV above the valence-band top and 0.32 eV below the conduction-band bottom. (+1/0) isn't settled: at a charge of +1, the study in r²SCAN, with self-interaction taken out, traps its electron, and the hybrid binds it less than that study does, and by under 0.6 eV if at all, starting from a structure from that study. The charge of 0 may not be stable at all, since the state at a charge of +1 may lie lower. No negative state was found to be stable in the gap.", "Counting from the valence-band top, the study from r²SCAN's energies, in the same gap, has (+2/+1) at 6.77 eV; (+1/0) not settled. That study's energy at a charge of +1 isn't plain r²SCAN's, whose self-interaction tends to spread a carrier. The trapped electron's energy is taken from its orbital, as calculated in the same structure without that carrier. Not all of that study's levels are settled.", "At a charge of +2, it has 6 O at 1.95 Å and 2 Al at 2.27 Å. At a charge of 0, it has 6 O at 1.97 to 2.19 Å and 2 Al at 2.34 Å, and one O atom has moved 0.7 Å off its site.", "The defect's own relaxation in HSE06 gained 0.00 eV at +2 and 0.03 eV at 0. With self-interaction taken out, the study in r²SCAN traps an electron 1.33 eV from the conduction-band bottom, at a charge of +1. Methods can differ by half an eV or more on such a carrier, even on one structure.", "No run was made at a negative charge, since the search stops where PBEsol shows no level of the defect's own for more electrons, so such a state isn't ruled out.", "These further numbers aren't settled. A state at a charge of +1 isn't counted, since a carrier is bound less than in r²SCAN with its self-interaction taken out. If it is counted, then by HSE06's own states, at +2, +1 and 0, (+2/+1) lies 0.40 eV below the conduction-band bottom, and (+1/0) lies 0.25 eV below the conduction-band bottom.", "HSE06 often makes so wide a gap too narrow, by a few tenths of an eV or, in the widest, by over 2 eV, so levels may lie further from one edge or both than is given, and one just inside the true gap may be missed.", "This defect has settled charges or levels only in r²SCAN, so no other functional confirms them. The defect wasn't calculated in DD-RSH-CAM.", "Across a series of dopants between the atoms in this crystal, r²SCAN, HSE06 and DD-RSH-CAM agree on the trend of the levels that all three give as values. Among 8 dopants, 30 pairs of those levels have the same charges and lie at least 5% of the gap apart in some functional, and all three put 30 of these pairs in the same order. That leaves out any level that one of them doesn't settle, on which they may agree less. On whether a dopant can turn positive, negative, both or neither anywhere in the gap, they agree for 8 of the 8 whose stable charges all three give."]}, "run_times": {"this_property": ["Our DFT code, r²SCAN single point (10 atoms, 100 k-points): 6 s on 4 vCPUs (Intel Xeon).", "Our DFT code, HSE06 single point with band energies (10 atoms, 4×4×4 k-mesh, bands at 1 k-point): 9 s on 16 vCPUs (AMD EPYC).", "Our DFT code, r²SCAN single point with band energies (10 atoms, 6×6×6 k-mesh, bands at 4 k-points): 5 s on 4 vCPUs (Intel Xeon).", "Our DFT code, r²SCAN DFPT Γ-point phonons, permittivity and Born charges with their ground state (10 atoms, 100 k-points, further k-points of its own for the field's response): 9 s on 16 vCPUs (AMD EPYC).", "pydefect, finite-size charge corrections, 14 runs: 1 to 3 s each on 4 vCPUs (AMD EPYC), summing to 30 s.", "Its runs, timed or not, include those on the perfect crystal, and the semilocal search for the defect's structures."]}}